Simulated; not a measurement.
{"title": "On fluorinated β-Ga₂O₃(010), with 11.6 F per nm², Ga(CH₃)₃ hands one CH₃ to one Ga atom, and leaves with one of the surface's halogen atoms", "sort": "barrier of a ligand exchange", "process": "A model of a step in thermal atomic layer etching. Materials and reagents are varied systematically, so this pair needn't be a known or workable etch.", "equation": "F* + Ga(CH₃)₃ → CH₃* + GaF(CH₃)₂", "notation": "A star marks what is bound to the surface. Each gas is the one written molecule, though some would condense or form dimers, as those of Al and Ga do strongly.", "surface": "fluorinated β-Ga₂O₃(010), with 11.6 F per nm². The reacting atom is one of the top Ga atoms, chosen for its bonds to F. It starts with 3 F and 2 O as neighbours, of which no F is terminal. Only paths that hand the ligand to that atom were searched.", "series": [{"series": "On fluorides and fluorinated surfaces, Ga(CH₃)₃ hands one CH₃ to a metal atom, and leaves with one of the surface's halogen atoms", "what_changes": "the surface", "here": "fluorinated β-Ga₂O₃(010), with 11.6 F per nm²"}, {"series": "On fluorinated β-Ga₂O₃(010), with 11.6 F per nm², a reagent hands one CH₃ to one Ga atom, and leaves with one of the surface's halogen atoms", "what_changes": "the reagent", "here": "Ga(CH₃)₃"}, {"series": "On fluorinated β-Ga₂O₃(010), with 11.6 F per nm², M(CH₃)₃ hands one CH₃ to one Ga atom, and leaves with one of the surface's halogen atoms", "what_changes": "the central atom M", "here": "Ga"}, {"series": "On fluorinated β-Ga₂O₃(010), with 11.6 F per nm², GaL₃ hands one L to one Ga atom, and leaves with one of the surface's halogen atoms", "what_changes": "the ligand L", "here": "CH₃"}], "method": {"slab": "The slab was cut from the bulk crystal, with 6 planes, of which the lowest 2 are held. Some of the top layer's O were each exchanged for two F, at places that were sought with the learned potential PET-MAD and ranked in r²SCAN+rVV10. Its back has the same ending, which is held too. For this record DFT relaxed all but the 48 held atoms of the slab's 136 (Ga₄₈O₅₆F₃₂), in a periodic cell of 11.59 by 12.21 Å at 104° (1.37 nm²) that is 30 Å high.", "dft": "Plane-wave PAW DFT, with a cutoff of 570 eV (around which the plane waves fade out), the Γ point alone, Gaussian smearing of 0.02 eV and a dipole correction. Each gas is one molecule in a box, at the same cutoff. Structures were converged on r²SCAN+rVV10's own forces, to 0.03 eV/Å unless a doubt says otherwise, by our optimiser, in which a learned potential only chooses the next point. Each energy is then a single point with a search for lower electronic states, magnetic ones included. The values in HSE06-D3(BJ), rev-vdW-DF2, RPBE and ωB97M-V are such single points on r²SCAN+rVV10's structures, and not those methods' own minima or saddles. RPBE has no dispersion term, so can put a state that dispersion binds, as it does a large adsorbed molecule, far too high.", "search": "Paths were searched with the potential PET-MAD (PET-MAD-S 1.6, learned from r²SCAN without spin), with D3(BJ) added. From 48 choices of reacting atoms it relaxed 211 poses with the bonds half made, tried to climb from 41 of them to saddles, and drove the bonds from 20 other starts, and found 23 paths, repeats included. The choices were of these sorts: Ga goes to a terminal F that isn't bonded to that Ga atom; Ga goes to a bridging F of the same Ga atom; Ga goes to a bridging F that isn't bonded to that Ga atom. One of the lowest paths was then tried in the DFT run that was kept. A lower path, or another reaction altogether, may exist. Any barrier between the gas and the path's start wasn't searched for in DFT. Where a path's products lie above its saddle, it was ranked mostly by their energy in the potential.", "warnings": "The optimiser's points go through the program's interface for dynamics, which can warn of a trajectory's energy whenever the search jumps to an unrelated structure. A real change of electronic state at a given structure shows against its single point, and is then listed as a doubt."}, "known_errors": ["This sort missed our check against the temperatures at which chlorosilanes begin to exchange Cl for F on fluoride powders, which tests only an order. Over 14 cases, the path's highest point over the free reagent in r²SCAN+rVV10 put 16 of 22 like pairs (73%) in the measured order, where the mark was 75% and chance gives 50%. No other reagent or sort of surface was tested. Si(CH₃)₄, which doesn't react, lay above SiCl₄ on 5 of the 5 fluorides that have both values, where the mark was 5 of 6. No single step's measured barrier was found.", "A search with twice the effort and another seed led DFT to a highest saddle or a product over 0.1 eV lower in 8 of 28 repeated cases (by up to 1.19 eV), and to another sort of outcome in 3. On bare oxides alone, it found a lower one in 4 of 7. A finer k-mesh changed 14 cases' energies by 0.003 eV on average (0.4% of their mean size), and by at most 0.01.", "Molecules and crystals passed our check of the changes between like cases, against measured or tabulated enthalpies, which include the vibrations that these energies lack. r²SCAN+rVV10's mean errors, with their shares of the enthalpies' mean size, were 0.17 eV (5%) for 19 sublimations of halides, 0.10 eV (9%) for 13 gaseous dimers and adducts, 0.31 eV (33%) for 9 gas reactions that each exchange two to four F for Cl (half of it from InF₃ alone) and 0.33 eV (35%) for 4 reactions that form gaseous acetylacetonates. In the first two groups its values mostly lie above the enthalpies. On r²SCAN+rVV10's structures the four shares were 4, 8, 50 and 52% in HSE06-D3(BJ); 11, 10, 39 and 46% in rev-vdW-DF2; 43, 42, 41 and 53% in RPBE; 4, 5, 35 and 24% in ωB97M-V.", "Energies are electronic ones, extrapolated to no smearing, with no zero-point, thermal or entropy terms and no spin–orbit coupling. They hold for this slab and coverage, and the slab's size wasn't varied for this case.", "No deeper bound state was searched for in this case."], "doubts": ["Some of these results are doubtful; see the notes after them."], "reacting_bonds": {"site_and_mechanism": "Ga goes to a terminal F that isn't bonded to that Ga atom", "bonds_to_form": ["C138–Ga125", "Ga137–F134"], "bonds_to_break": ["Ga137–C138"]}, "outcome": "No barrier was found along this path. DFT followed it downhill to the reacted state. It starts 0.24 eV below the reactants apart, with the gas's nearest atom 2.7 Å from one of the surface's. The gas can also stay whole, as the adsorbed complex, and the barrier from that is unknown. The step's largest rise is from the path's end to the products apart.", "values": [{"quantity": "barrier from the path's start to its end", "definition": "No saddle was found, in r²SCAN+rVV10. The other methods didn't test that.", "eV": {"r²SCAN+rVV10": 0.0}}, {"quantity": "largest rise", "definition": "Each method's own largest rise from one state to a later one, between the reactants and the products, among the states that it calculated. In r²SCAN+rVV10 it's from the path's end to the products apart.", "eV": {"r²SCAN+rVV10": 2.93, "HSE06-D3(BJ)": 2.87, "rev-vdW-DF2": 2.51, "RPBE": 1.61, "ωB97M-V": 2.9}, "agreement": "The slab's 4 methods with dispersion span 0.42 eV, or 14% of r²SCAN+rVV10's value."}, {"quantity": "adsorption energy", "definition": "The energy of the adsorbed complex less that of the reactants apart. It's negative where the gas binds. That state is a chemically bound adduct, with Ga137–F134 formed. Only places near the reacting sites were searched.", "eV": {"r²SCAN+rVV10": -1.36, "HSE06-D3(BJ)": -1.21, "rev-vdW-DF2": -1.11, "RPBE": 0.08, "ωB97M-V": -1.28}, "agreement": "The slab's 4 methods with dispersion agree on the sign, and span 0.25 eV, or 18% of r²SCAN+rVV10's value. RPBE, without dispersion, has the opposite sign to r²SCAN+rVV10."}, {"quantity": "reaction energy", "definition": "The energy of the products apart less that of the reactants apart. It's negative where the step releases energy. The surface after was relaxed from this path's end, and may not be in its lowest form.", "eV": {"r²SCAN+rVV10": 0.33, "HSE06-D3(BJ)": 0.29, "rev-vdW-DF2": 0.15, "RPBE": 0.22, "ωB97M-V": 0.36}, "agreement": "The slab's 4 methods with dispersion agree on the sign, and span 0.21 eV, or 64% of r²SCAN+rVV10's value. RPBE, without dispersion, has the same sign as r²SCAN+rVV10."}, {"quantity": "reaction energy before anything leaves", "definition": "The energy of the path's end less that of the reactants apart.", "eV": {"r²SCAN+rVV10": -2.6, "HSE06-D3(BJ)": -2.57, "rev-vdW-DF2": -2.36, "RPBE": -1.39, "ωB97M-V": -2.53}, "agreement": "The slab's 4 methods with dispersion agree on the sign, and span 0.24 eV, or 9% of r²SCAN+rVV10's value. RPBE, without dispersion, has the same sign as r²SCAN+rVV10."}, {"quantity": "desorption energy of what leaves", "definition": "The energy of the products apart less that of the path's end. It includes the surface's relaxation afterwards, and no barrier to it was searched for.", "eV": {"r²SCAN+rVV10": 2.93, "HSE06-D3(BJ)": 2.87, "rev-vdW-DF2": 2.51, "RPBE": 1.61, "ωB97M-V": 2.9}, "agreement": "The slab's 4 methods with dispersion agree on the sign, and span 0.42 eV, or 14% of r²SCAN+rVV10's value. RPBE, without dispersion, has the same sign as r²SCAN+rVV10."}, {"quantity": "reaction energy once the surface has settled", "definition": "The same equation's energy, with the surface after in the lowest form that a separate search found for the ligand on that atom. It was relaxed by DFT, at a cutoff of 570 eV throughout, and no path to it was calculated. This record's doubts don't cover that form. In that form, 3 of the surface's own F have gone to new sites, and that state's energy includes this, on which the methods can differ much.", "eV": {"r²SCAN+rVV10": -0.35, "rev-vdW-DF2": -0.6, "RPBE": -0.78, "HSE06-D3(BJ)": -0.59, "ωB97M-V": -0.32}, "agreement": "The slab's 4 methods with dispersion agree on the sign, and span 0.28 eV, or 80% of r²SCAN+rVV10's value. RPBE, without dispersion, has the same sign as r²SCAN+rVV10."}], "notes": ["DFT's first path had no barrier, and ended on the surface, before anything left, at -2.60 eV from the reactants apart in r²SCAN+rVV10. It then tried the proposed paths whose products the potential put lower. That gave a path whose saddles and end reach -1.87 eV, and whose reaction energy is -0.28 eV. It may have had no saddle, or a higher start. It was less sound or not clearly better, so this record gives the first. The first's reaction energy is +0.33 eV."], "states": {"about": "All of these are r²SCAN+rVV10's, unless a key names another method. An atom's number is its place in the cell, and a bonded neighbour is any atom within about 1.3 times the sum of the covalent radii, which at a saddle can be a mere contact. Energies count from the surface before the step, with any arriving gas far away. Stiff vibrations are the harmonic ones above 1300 cm⁻¹, of the atoms around the reacting bonds alone. A slab's gap and edges are those of the whole thin slab at its k-points, surface states and underside included, so they aren't the material's own. Where a molecule has no bound empty level, its LUMO is a state of its box. The dipole is the whole cell's, and is positive where its positive end is on top. A bond is called parted once it's over a fifth longer than at first, so its atoms can still be bonded neighbours.", "in_order": [{"state": "the surface before the step", "is": "a minimum", "bonded_neighbours_Å": {"Ga125": "O102 1.85, O116 1.87, F109 1.93, F131 1.94, F129 1.98", "F134": "Ga118 1.74"}, "bader_charges_e": {"Ga125": 2.11, "F134": -0.72}, "gap_eV": {"r²SCAN+rVV10": 3.34, "HSE06-D3(BJ)": 4.58}, "band_edges_from_the_vacuum_eV": {"r²SCAN+rVV10": {"highest_filled": -8.92, "lowest_empty": -5.59}, "HSE06-D3(BJ)": {"highest_filled": -9.83, "lowest_empty": -5.24}}, "dipole_e_Å": 0.0}, {"state": "the arriving gas", "is": "a molecule of GaC₃H₉", "lengths_Å": {"Ga137–C138": 1.96}, "stiff_vibrations_per_cm": [1449, 1453, 3021, 3087, 3118], "bonded_neighbours_Å": {"Ga137": "C138 1.96, C146 1.96, C142 1.96", "C138": "H139 1.09, H140 1.09, H141 1.09, Ga137 1.96"}, "bader_charges_e": {"Ga137": 1.31, "C138": -0.41}, "homo_lumo_gap_eV": {"r²SCAN+rVV10": 5.43, "HSE06-D3(BJ)": 6.16}}, {"state": "the adsorbed complex", "is": "a minimum off the path, the lowest that was found with the gas whole, which may lie at another site", "energy_eV": -1.36, "lengths_Å": {"Ga137–C138": 1.94, "C142–Ga119": 2.05, "Ga137–F134": 2.02}, "stiff_vibrations_per_cm": [1455, 1468, 3008, 3092, 3147], "bonded_neighbours_Å": {"Ga119": "F135 1.80, F123 2.11, O113 1.92, O91 2.00, O105 2.33, C142 2.05", "F134": "Ga118 1.85, Ga137 2.02", "Ga137": "C146 1.93, C138 1.94, C142 2.36, F134 2.02", "C138": "H141 1.09, H139 1.09, H140 1.10, Ga137 1.94", "C142": "H145 1.08, H143 1.09, H144 1.09, Ga119 2.05, Ga137 2.36"}, "bader_charges_e": {"Ga119": 1.93, "F134": -0.77, "Ga137": 1.44, "C138": -0.42, "C142": -0.49, "sum over the atoms from the gas": 0.36}, "gap_eV": {"r²SCAN+rVV10": 2.59, "HSE06-D3(BJ)": 3.52}, "dipole_e_Å": 0.93, "other_bonds_since_the_reactants": "Ga119–C142 formed, and Ga137–C142 parted"}, {"state": "the path's start", "is": "no minimum, but the point from which DFT's free relaxation began, as the potential's search placed it", "energy_eV": -0.24, "lengths_Å": {"C138–Ga125": 3.99, "Ga137–F134": 3.88, "Ga137–C138": 1.97}}, {"state": "the path's end", "is": "a minimum", "energy_eV": -2.6, "lengths_Å": {"C138–Ga125": 1.93, "Ga137–F134": 2.06, "Ga137–C138": 4.72}, "stiff_vibrations_per_cm": [1440, 1445, 3048, 3149, 3186], "bonded_neighbours_Å": {"Ga125": "O116 1.89, O102 1.93, C138 1.93, F131 2.09, F109 2.21", "F134": "Ga118 1.83, Ga137 2.06", "Ga137": "C146 1.92, C142 1.93, F133 2.04, F134 2.06", "C138": "H141 1.09, H140 1.09, H139 1.09, Ga125 1.93"}, "bader_charges_e": {"Ga125": 1.74, "F134": -0.76, "Ga137": 1.51, "C138": -0.35}, "gap_eV": {"r²SCAN+rVV10": 3.05, "HSE06-D3(BJ)": 3.96}, "dipole_e_Å": 0.6, "other_bonds_since_the_reactants": "F133–Ga137 formed, and Ga125–F129 parted"}, {"state": "the surface after the step", "is": "a minimum", "lengths_Å": {"C138–Ga125": 1.94}, "stiff_vibrations_per_cm": [1443, 1455, 3043, 3139, 3172], "bonded_neighbours_Å": {"Ga125": "C138 1.94, O102 1.96, O116 1.98, F131 2.08, F109 2.12", "C138": "H140 1.09, H141 1.09, H139 1.09, Ga125 1.94"}, "bader_charges_e": {"Ga125": 1.78, "C138": -0.34}, "gap_eV": {"r²SCAN+rVV10": 2.74, "HSE06-D3(BJ)": 3.66}, "band_edges_from_the_vacuum_eV": {"r²SCAN+rVV10": {"highest_filled": -8.16, "lowest_empty": -5.42}, "HSE06-D3(BJ)": {"highest_filled": -8.75, "lowest_empty": -5.09}}, "dipole_e_Å": 0.11, "other_bonds_since_the_reactants": "Ga125–F129 parted"}, {"state": "the leaving gas", "is": "a molecule of GaC₂H₆F", "lengths_Å": {"Ga137–F134": 1.77}, "bonded_neighbours_Å": {"F134": "Ga137 1.77", "Ga137": "F134 1.77, C146 1.94, C142 1.94"}, "bader_charges_e": {"F134": -0.76, "Ga137": 1.49}, "homo_lumo_gap_eV": {"r²SCAN+rVV10": 5.88, "HSE06-D3(BJ)": 6.66}}]}, "structures": {"about": "Positions in Å of the reacting groups and the atoms that hold them, with the vacuum along +z. The minima and saddles are r²SCAN+rVV10's. The slab is periodic in its plane, so two bonded atoms may be printed a cell apart.", "the path's start": "O102 4.33 0.01 13.64; F109 5.69 2.15 14.82; O116 2.88 2.12 14.86; Ga118 3.15 3.97 14.89; Ga125 4.26 0.92 15.26; F129 5.80 0.00 16.09; F131 2.89 0.00 16.28; F133 4.78 7.77 16.46; F134 3.89 4.14 16.46; Ga137 4.44 3.80 20.29; C138 4.53 2.31 18.99; H139 3.56 2.11 18.54; H140 5.25 2.58 18.21; H141 4.90 1.41 19.49; C142 6.08 4.42 21.18; H143 6.29 5.44 20.87; H144 5.92 4.44 22.26; H145 6.95 3.81 20.97; C146 2.75 4.66 20.77; H147 2.41 4.26 21.73; H148 2.89 5.73 20.91; H149 1.96 4.50 20.04", "the path's end": "O102 4.28 0.09 13.80; F109 5.79 2.23 14.75; O116 2.75 2.21 14.91; Ga118 3.07 4.01 14.80; Ga125 4.10 1.02 15.49; F129 6.67 -1.09 16.91; F131 2.50 0.00 16.35; F133 4.83 7.47 16.41; F134 3.90 4.33 16.40; Ga137 4.56 5.84 17.62; C138 4.90 1.15 17.24; H139 4.35 1.96 17.73; H140 5.96 1.39 17.20; H141 4.75 0.23 17.79; C142 6.37 5.20 17.86; H143 7.10 5.93 17.51; H144 6.57 4.98 18.90; H145 6.49 4.28 17.28; C146 2.89 6.40 18.38; H147 2.59 5.76 19.21; H148 2.97 7.43 18.74; H149 2.11 6.37 17.62"}, "notes_on_the_results": {"doubts": ["In the adsorbed complex a ligand has all but passed to another Ga atom, so the adsorption energy includes most of its transfer.", "This path leaves the surface 0.68 eV above its lowest form, so its reaction energy, and any rise to its products, overstate what the exchange has to cost."]}, "run_times": ["search for a molecule's low forms with the learned potential OrbMol-v2, 2 runs (10 to 13 atoms): 24 to 27 s each on 8 vCPUs (AMD EPYC).", "search for the step's paths with the learned potential PET-MAD and D3(BJ) (149 atoms): 5,503 s on 16 vCPUs (Intel Xeon).", "r²SCAN+rVV10 relaxation, with the learned potential PET-MAD choosing the steps, 12 runs (136 to 149 atoms): 41 to 535 s each on 16 vCPUs (AMD EPYC, Intel Xeon).", "r²SCAN+rVV10 single point, with a search for lower electronic states, 17 runs (136 to 149 atoms): 73 to 555 s each on 16 vCPUs (AMD EPYC, Intel Xeon).", "r²SCAN+rVV10 relaxation of a molecule in the DFT code, with the learned potential PET-MAD choosing the steps, 4 runs (10 to 13 atoms): 33 to 61 s each on 8 vCPUs (AMD EPYC, Intel Xeon).", "r²SCAN+rVV10 single point of a molecule in the DFT code, with a search for lower electronic states, 6 runs (10 to 13 atoms): 36 to 95 s each on 8 vCPUs (AMD EPYC, Intel Xeon).", "r²SCAN+rVV10 search for saddles and their ends in the DFT code, with the learned potential PET-MAD choosing the steps, 4 runs (149 atoms): 636 to 6,276 s each on 16 vCPUs (AMD EPYC, Intel Xeon).", "rev-vdW-DF2 single point of a molecule in the DFT code, with a search for lower electronic states, 5 runs (10 to 13 atoms): 23 to 95 s each on 8 vCPUs (AMD EPYC, Intel Xeon).", "RPBE single point of a molecule in the DFT code, with a search for lower electronic states, 5 runs (10 to 13 atoms): 14 to 42 s each on 8 vCPUs (AMD EPYC, Intel Xeon).", "HSE06-D3(BJ) single point of a molecule in the DFT code, with a search for lower electronic states, 4 runs (10 to 13 atoms): 41 to 128 s each on 8 vCPUs (AMD EPYC, Intel Xeon).", "ωB97M-V single point of a molecule in the DFT code, with a search for lower electronic states, 3 runs (10 to 13 atoms): 85 to 310 s each on 8 vCPUs (AMD EPYC, Intel Xeon).", "rev-vdW-DF2 single point, with a search for lower electronic states, 4 runs (136 to 149 atoms): 44 to 105 s each on 16 vCPUs (AMD EPYC, Intel Xeon).", "RPBE single point, with a search for lower electronic states, 4 runs (136 to 149 atoms): 32 to 56 s each on 16 vCPUs (AMD EPYC, Intel Xeon).", "HSE06-D3(BJ) single point, with a search for lower electronic states, 3 runs (136 to 139 atoms): 14 to 20 s each on one H200.", "ωB97M-V single point, with a search for lower electronic states, 2 runs (136 to 139 atoms): 33 to 46 s each on one H200.", "rev-vdW-DF2 single points on 3 structures in the DFT code, with a search for lower electronic states (149 atoms): 383 s on 16 vCPUs (Intel Xeon).", "RPBE single points on 3 structures in the DFT code, with a search for lower electronic states (149 atoms): 282 s on 16 vCPUs (AMD EPYC).", "HSE06-D3(BJ) single points on 3 structures in the DFT code, with a search for lower electronic states (149 atoms): 2,246 s on 16 vCPUs (Intel Xeon).", "ωB97M-V single points on 3 structures in the DFT code, with a search for lower electronic states (149 atoms): 4,034 s on 16 vCPUs (AMD EPYC).", "r²SCAN+rVV10 force constants by finite differences in the DFT code, 10 runs (136 to 149 atoms): 663 to 3,802 s each on 16 vCPUs (AMD EPYC, Intel Xeon, Intel Xeon 6975P-C).", "r²SCAN+rVV10 force constants by finite differences in the DFT code, 4 runs (10 to 13 atoms): 294 to 622 s each on 8 vCPUs (AMD EPYC, Intel Xeon).", "ωB97M-V single point, with a search for lower electronic states (136 atoms): 35 s on one H100.", "rev-vdW-DF2 single points on 4 structures in the DFT code, with a search for lower electronic states (149 atoms): 268 s on 16 vCPUs (AMD EPYC).", "RPBE single points on 4 structures in the DFT code, with a search for lower electronic states (149 atoms): 839 s on 16 vCPUs (Intel Xeon).", "HSE06-D3(BJ) single points on 4 structures in the DFT code, with a search for lower electronic states (149 atoms): 4,775 s on 16 vCPUs (Intel Xeon).", "ωB97M-V single points on 4 structures in the DFT code, with a search for lower electronic states (149 atoms): 11,492 s on 16 vCPUs (Intel Xeon).", "HSE06-D3(BJ) single point, with a search for lower electronic states (149 atoms): 820 s on 16 vCPUs (Intel Xeon).", "ωB97M-V single point, with a search for lower electronic states (149 atoms): 2,571 s on 16 vCPUs (Intel Xeon).", "search for low forms with the learned potential PET-MAD and D3(BJ) (139 atoms): 1,985 s on 16 vCPUs (AMD EPYC).", "r²SCAN+rVV10 relaxation of a molecule in the DFT code, with the learned potential OrbMol-v2 choosing the steps, 2 runs (10 to 13 atoms): 18 to 20 s each on 16 vCPUs (AMD EPYC).", "HSE06-D3(BJ) single point of a molecule in the DFT code, with a search for lower electronic states (13 atoms): 14 s on one H200.", "ωB97M-V single point of a molecule in the DFT code, with a search for lower electronic states, 2 runs (10 to 13 atoms): 19 to 20 s each on one H200.", "a run of the DFT code that needed more memory (10 atoms): 65 s on 8 vCPUs (AMD EPYC)."]}